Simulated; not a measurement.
{"formula": "TaRhGa", "space_group": "P-62m", "property": "optical response and colour of a metal", "method": {"name": "r²SCAN", "program": "dft", "known_error": "In our tests on 21 metals, its reflectance near 633 nm missed the measured one by 4 percentage points in the median, but by 19 to 28 in copper, TiN and AuAl₂, and in an earlier test by 38 in VN."}, "notes": ["The spectrum is that of independent particles, without local fields or spin–orbit coupling. The free electrons' damping isn't calculated, but taken as 0.1 eV. The transitions between bands are smeared by 0.1 eV, and their lifetimes, which would smooth peaks and dips, are left out.", "A reflectance is a flat surface's at normal incidence, and the colour is that of its mirror reflection in daylight. They and ε are means over polarisations. The film is free-standing and has that mean ε, and the sunlight is AM1.5G. The sphere is far smaller than the wavelength, and a value for a range is a mean over photon energy.", "The lowest plasmon is taken as the first energy at which ε₁ rises through zero with an ε₂ under 2, or under 5 if that zero is sharp. The strongest peak of energy loss can lie far higher. Over 8 eV ε₁ often grazes zero, so the plasmon can be many eV wide, and another zero could have counted. Its energy hasn't been tested against measurement."], "structure": {"cell": {"a": 7.398, "c": 2.886}, "sites": [["Ta", "3f", 0.3659, 0, 0], ["Rh", "1a", 0, 0, 0], ["Rh", "2d", "1/3", "2/3", 0.5], ["Ga", "3g", 0.7042, 0, 0.5]], "relaxed_in": "r²SCAN", "starting_structure": "a calculated one, made by putting other elements into a structure from the Materials Project or the Crystallography Open Database and relaxing it with the learned potential PET-OMat"}, "values": {"unscreened_plasma_energy_of_free_electrons_eV": 3.08, "least_unscreened_plasma_energy_over_polarisations_eV": 2.17, "polarisation_of_plasmon_and_onset": "along c", "lowest_plasmon_eV": 15.13, "interband_onset_eV": null, "reflectance_percent": {"450 nm": 55, "550 nm": 55, "633 nm": 56, "650 nm": 56}, "permittivity_at_633_nm": {"ε1": 14, "ε2": 30}, "interband_ε2": {"0.5 eV": 22, "0.75 eV": 30, "1 eV": 22, "1.25 eV": 24, "1.5 eV": 27, "2 eV": 29, "3 eV": 20, "5 eV": 16}, "colour_CIELAB": {"L*": 79, "a*": 0, "b*": 0, "C*": 0}, "sunlight_absorbed_by_an_opaque_piece_percent": 45, "daylight_through_a_10_nm_film_percent": 15, "width_of_hyperbolic_range_eV": 0.05, "absorption_of_a_small_sphere_in_water_um2_per_um3": {"400 to 700 nm": 9.0, "700 to 1350 nm": 3.1}, "mean_interband_ε2_from_800_to_2500_nm": 25}, "ground_state": {"method": "r²SCAN", "program": "dft", "energy_above_hull_meV_per_atom": 27, "magnetic_order": "none"}, "notes_on_the_results": {"notes": ["The free electrons' plasma energy is 3.08 eV (2.2 across c and 4.4 along c). The plasmon is given for light polarised along c, where the crystal conducts best. That polarisation's ε₁ first rises through zero at 0.85 eV, but with an ε₂ of 26 that is too damped to count as a plasmon. The lowest zero that is sharp, or has little loss, is the plasmon at 15.13 eV.", "Up to 8 eV, the mean ε₂ of the transitions between bands has local peaks of 30 at 0.7 eV and 30 at 2.0 eV. For light polarised along c, the ε₂ of the transitions between bands is already over 1 at 0.3 eV, the lowest energy that is looked at, so no onset is given. A clear window, in which it stays under 1 just above the plasmon, is looked for only where the plasmon lies under 5 eV.", "The absorption of a small sphere of it in water has no strong, clear peak between 0.5 and 5 eV, but rises to 32 μm² per μm³ by 5 eV. The sphere's plasmon needs ε₁ near −3.5 and a small ε₂.", "From 0.40 eV to 0.45 eV the crystal is hyperbolic: ε₁ is negative for one polarisation and positive for another, and in both larger in size than ε₂. The loss matters least at 0.43 eV, where ε is 27 + 23i across c and −48 + 39i along c. Its lower end is set by the positive ε₁, and just beyond it ε is 22 + 22i across c. Its upper end is set by the negative ε₁, and just beyond it ε is −37 + 37i along c."]}, "run_times": {"this_property": ["r²SCAN single point with independent-particle optics (9 atoms, 540 k-points, 139 bands, k·p interpolation between the k-points): 93 s on 4 vCPUs (AMD EPYC)."]}}